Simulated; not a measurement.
{"formula": "Ta3N5", "space_group": "Cmcm", "property": "point defect", "of": {"defect": "Si on N's site", "site": ["N", "8f", 0, 0.3079, 0.0741]}, "method": {"name": "HSE06 supercell at one k-point, with the atoms relaxed from where r²SCAN left them after a search in PBEsol, and corrected for its size, with r²SCAN's changes of energy in a larger supercell of 160 atoms", "program": "VASP 6.6.1, with our DFT code for the band gap and the permittivities, and pydefect 0.10.1 for the correction", "known_error": "Only two deep acceptors' levels were checked, which were 0.06 and 0.13 eV deeper than measured; those tests had no larger supercell and no relaxation in the hybrid."}, "notes": ["The remaining notes are on the crystal's structure and ground state.", "The gap in r²SCAN is typically 20 to 30% too narrow, by our tests."], "caution": "Some of these results are doubtful; see the notes after them.", "values": {"host_band_gap_eV": 2.24, "stable_charges": [3, 1, -1], "further_charges_may_be_stable": true, "transition_levels": [{"charges": "+3/+1", "above_valence_band_eV": 2.03, "below_conduction_band_eV": 0.21}, {"charges": "+1/-1", "above_valence_band_eV": 2.15, "below_conduction_band_eV": 0.08}]}, "structure": {"cell": {"a": 3.873, "b": 10.26, "c": 10.296}, "sites": [["Ta", "4c", 0, 0.1968, 0.25], ["Ta", "8f", 0, 0.1334, 0.56], ["N", "4c", 0, 0.7631, 0.25], ["N", "8f", 0, 0.047, 0.1188], ["N", "8f", 0, 0.3079, 0.0741]], "relaxed_in": "r²SCAN", "starting_structure": "a measured one from the Crystallography Open Database"}, "ground_state": {"method": "r²SCAN", "program": "our DFT code", "energy_above_hull_meV_per_atom": 0, "magnetic_order": "none"}, "notes_on_the_results": {"notes": ["Charges from +3 to −1 were calculated, in a supercell of 80 atoms whose images lie 10.3 Å apart. There, at one mean-value k-point, away from Γ, VASP relaxed 75 defect structures with PBEsol, and then, with r²SCAN, the best at each charge that the defect held. A relaxation stops, often at its first step in the second functional, once it is predicted to gain under 4 meV more in the first or 8 meV in the second, and that gain is counted. One that runs out of steps may have up to 50 meV left. The size correction (after Kumagai and Oba) uses a static permittivity of 33 to 56 by axis. Each of three sites of N had its own search through the charges. The numbers here are for the site N3, on which the defect costs least in PBEsol at a charge of −1.", "VASP then relaxed the perfect cell and five of the defect's structures in HSE06, on the same lattice. The perfect cell's atoms moved by up to 0.01 Å, which gained 0.02 eV, and the defect's structures were given the same moves beforehand. The valence-band top is the perfect cell's highest level, moved by r²SCAN's step from its k-point to the true top, and the gap of 2.2 eV is HSE06's by our DFT code. These values leave out spin–orbit coupling, which hardly changes the ground state's gap.", "With r²SCAN, VASP also relaxed the states that are stable or nearly so in a larger supercell, of 160 atoms whose images lie 12.9 Å apart, and corrected them likewise. That changed their energies by +0.12 eV at +3, +0.02 eV at +2, 0.00 eV at +1, −0.01 eV at 0 and 0.00 eV at −1. HSE06 wasn't run in that cell, and its energies at those charges are given the same changes.", "As the Fermi level rises through the gap, the defect's charge goes from +3 to +1, then −1. (+3/+1) lies 2.03 eV above the valence-band top and 0.21 eV below the conduction-band bottom. It takes more than one electron at once (negative U), and there the charge +2 lies 0.11 eV higher. (+1/−1) lies 2.15 eV above the valence-band top and 0.08 eV below the conduction-band bottom. It takes more than one electron at once, but there the charge 0 lies 0.04 eV higher, so near that a negative U isn't shown.", "Counting from the valence-band top, the study from r²SCAN's energies, in the same gap, has (+3/+1) at 1.92 eV; (+1/−1) unsettled at 2.10 eV. Not all of that study's levels are settled.", "At a charge of −1, it has 2 N at 1.83 Å, where N had 4 Ta at 2.04 to 2.25 Å, and lies 2.3 Å off the site. At a charge of +1, it has 2 N at 1.85 Å, where N had 4 Ta at 2.04 to 2.25 Å, and lies 2.3 Å off the site. At a charge of +3, it has 3 N at 1.71 to 1.79 Å, where N had 4 Ta at 2.04 to 2.25 Å, and lies 2.2 Å off the site.", "The defect's own relaxation in HSE06 gained 0.03 eV at +3, 0.02 eV at +2, 0.02 eV at +1, 0.02 eV at 0 and 0.02 eV at −1.", "Not every starting structure settled in the search for a distortion that traps an electron at a charge of +1, so a lower state at a charge of 0 may have been missed.", "The levels on the other sites are only for information, and are from r²SCAN's energies in the first supercell, counted from HSE06's valence-band top. On N2 it costs 0.16 eV more in mid-gap, and has (+3/−1) at 2.14 eV. On N1 it costs 0.04 eV more in mid-gap, and has (+3/+2) shallow, about 0.033 eV from the conduction-band bottom by a hydrogen-like model; (+2/+1) shallow, about 0.014 eV from the conduction-band bottom by a hydrogen-like model; (+1/0) shallow, under 0.01 eV from the conduction-band bottom by a hydrogen-like model.", "No charge more positive than +3 was calculated, though it may reach one, so a level may be missing. At a charge of −1, +1 and +3 it has moved so far that it is really an interstitial beside a vacancy. Only the nearest neighbours are listed, so longer bonds may be left out. An element's sites are numbered in the order in which the structure lists them.", "The level (+1/−1) lies so near the conduction-band bottom that the charge −1 may not be stable."]}, "run_times": {"this_property": ["Our DFT code, r²SCAN single point (16 atoms, 48 k-points): 7 s on 4 vCPUs (AMD EPYC).", "Our DFT code, HSE06 single point with band energies (16 atoms, 81 k-points, bands at 10 k-points): 2.4 min on 16 vCPUs (AMD EPYC).", "Our DFT code, r²SCAN single point with band energies (16 atoms, 96 k-points, bands at 4 k-points): 10 s on 4 vCPUs (AMD EPYC).", "Our DFT code, r²SCAN DFPT Γ-point phonons, permittivity and Born charges with their ground state (16 atoms, 80 k-points, further k-points of its own for the field's response): 58 s on 16 vCPUs (Intel Xeon).", "pydefect, finite-size charge corrections, 86 runs: 2 to 4 s each on 4 vCPUs (AMD EPYC), summing to 3.5 min.", "Its runs, timed or not, include those on the perfect crystal, and the semilocal search for the defect's structures."]}}